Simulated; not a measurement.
{"property": "XPS core-level shifts at a defect", "host": "germanium", "formula": "Ge", "space_group": "Fd-3m", "defect": "Ag on a site of Ge", "symbol": "Ag_Ge(-3)", "charge": -3, "series": ["Core-level shifts of the host's atoms around a guest on a site of Ge in germanium"], "method": "Every value is calculated by DFT, and not measured, in the plane-wave PAW program VASP 6.6.1. The cell has 216 sites, on the measured lattice (at 298 K, doi:10.1107/S0021889875010965), with one mean-value k-point, a cutoff of 410 eV, a finer grid for the density than usual and the PAW files Ag and Ge_GW. The Ge that gets a hole has Ge_d_GW instead, whose d shell is in the valence, both with the hole and without, but not in the relaxation or the table of atoms. The start is the lowest state of this charge in an earlier search of many sites, shapes and spins, in r²SCAN and HSE06. Its relaxation is in the meta-GGA r²SCAN, as a closed shell. That state's bonds, charges and core levels are used to choose at most three atoms, within 5.5 Å of the defect. On that structure, r²SCAN, the screened hybrid HSE06 and the GGA PBEsol give each one's binding energy as the difference of two total energies (ΔSCF), without and with a whole core hole. Its electron leaves the cell, the valence electrons relax, and the atoms and the other core electrons are held. The hole has no spin, and there is no spin–orbit coupling. Such an energy holds a constant of the PAW file, so only its shift is given, from a reference in the same supercell. Our own code aligns each cell with the perfect one by its far atoms' core levels, and takes out the potential of a charged defect's images, as Kumagai and Oba's point charges (Phys. Rev. B 89, 195205) in the crystal's calculated static permittivity. Bader charges are from critic2, with the smooth valence density summed in the whole density's basins, so they can differ from all-electron ones. The warm-ups start from neutral atoms' density, which in a charged cell draws a harmless warning from VASP's mixer (BRMIX).", "definitions": "A positive shift is to a higher binding energy. It's that between two peaks of one sample, with one Fermi level, in the limit of few defects. A defect that moves the Fermi level also moves all the peaks together, which isn't counted. A charged defect's own potential is counted, with no screening by free carriers or by a nearby defect of the other sign. The initial-state part is from the Kohn–Sham core level in the ground state, and the screening part is the rest, which is negative where the electrons screen the hole better than at the reference. The final state is the one that an SCF with a closed shell reached, and there are no satellites, widths or intensities. Few atoms lie beside a dilute defect, so a shift doesn't show that its peak could be seen. A small v is a vacancy.", "lab_check": "This method missed its lab check, whose mark was a mean miss of 25%. On 36 shifts of a host's atom with one or two known bonds changed, r²SCAN's mean miss was 0.63 eV, or 56% of the measured shifts' mean size (59% in HSE06 and 52% in PBEsol). Of the 34 that were measured at 0.3 eV or more, it gave 33 the right sign and 1 almost no shift, but it gave the smaller shift of Si–H in silicon the wrong sign. All are lines of O, C, Si, Ge or As, so no metal's line was checked, and none was measured at a lone defect in a bulk crystal. They are of the same bond at a surface, at an interface or in a film, where its strain, screening and charge differ. Our shift was too large in 13 of the 14 where our defect was charged (mostly O–H), and too small in 15 of the 22 where it was neutral. On 6 shifts between two forms of a guest, mostly in heavily doped or implanted samples, r²SCAN's mean miss was 2.55 eV (89%), with every sign right. Most of that miss is from two shifts in SiO₂ between forms of opposite charge, which it made about 2.5 times too large.", "known_error": "In our tests in r²SCAN, a cell about twice as large moved 35 shifts at 16 charged defects by a mean 0.02 eV (1.5% of their mean size) and at most 0.08, and 12 shifts at 6 neutral ones by a mean 0.04 eV (6%) and at most 0.15, at a deep defect in silicon. A cutoff of 600 eV with harder PAW files for the light elements moved 20 shifts by a mean 0.01 eV (0.7%). Like atoms' core levels in the perfect cells differ by up to 0.04 eV, and mostly by under 0.01, so a shift of under 0.1 eV means little. Searching 47 defects again, with three times the random moves, found a state that was over 0.1 eV lower at 5 of their 154 stable charges (3%), all in oxides.", "notes": ["Ag's own line isn't given, as this defect is the reference for Ag's other forms in this crystal.", "With one k-point, atoms that should be alike beside a deep defect in silicon can differ in their places and shifts, and the most shifted of them is the one given. This host's narrow gap probably gives it the same error."], "lines": [{"line": "Ge 2p", "atom": "Ge2", "which": "the Ge whose bonds the defect changes most, or one of several such, which is on or near a site of its own, 2.4 Å from the nearest part of the defect", "neighbours_in_r²SCAN": "1 Ag at 2.42 Å and 3 Ge at 2.43 Å", "Bader_charge_in_r²SCAN_e": 0.06, "against": "the line of Ge in the perfect crystal", "note": "With the hole the lowest empty level lies only 0.08 eV in PBEsol above the highest filled one, at this k-point. So some charge may have fallen towards that hole, or another final state may lie close by, and this shift is less sure.", "shift_eV": {"r²SCAN": -1.31, "HSE06": -1.34, "PBEsol": -1.18}, "agreement_between_methods": "The three methods agree on the sign. They span 0.16 eV, or 13% of their mean size.", "parts_in_r²SCAN_eV": {"initial_state": -1.3, "screening": -0.01}, "alignment_and_images_included_in_r²SCAN_eV": -0.42, "reference_sites_in_r²SCAN": [{"neighbours": "4 Ge at 2.45 Å", "Bader_charge_e": 0.0}]}], "structure_in_r²SCAN": {"shape": "One Ag lies on a 4-fold site of Ge, with 4 Ge at 2.42 Å.", "largest_force_eV_per_Å": 0.02, "triplet_above_the_closed_shell_at_this_structure_and_k_point_eV": 0.29, "nearest_and_most_shifted_atoms": {"columns": "atom, x, y and z (Å from the defect's middle), Bader charge (e), and initial-state shift (eV; Ge 2p) from its own site in the perfect crystal, or for one of the defect's own atoms from its reference. The initial-state shifts of Ge are rough here, with the d shell frozen, which has moved them by up to 0.6 eV, or more than their size", "rows": ["Ag1 0.000 0.000 0.000 -0.32 –", "Ge2 1.378 1.378 1.427 +0.06 -1.41", "Ge3 -1.428 1.377 -1.379 +0.06 -1.41", "Ge4 1.377 -1.428 -1.379 +0.06 -1.41", "Ge5 -1.396 -1.396 1.394 +0.08 -1.32", "Ge6 2.806 2.805 0.071 +0.00 -0.71", "Ge7 -0.073 2.805 -2.808 +0.00 -0.71", "Ge8 2.805 -0.074 -2.809 -0.01 -0.71", "Ge9 -2.831 -0.057 2.829 -0.01 -0.71", "Ge10 -0.057 -2.831 2.830 -0.01 -0.71", "Ge11 -2.831 -2.831 0.055 -0.01 -0.71", "Ge12 2.826 0.042 2.845 -0.01 -0.71", "Ge13 0.042 2.826 2.846 -0.01 -0.71", "Ge14 -2.848 2.825 -0.044 -0.01 -0.71", "Ge15 2.825 -2.849 -0.045 -0.01 -0.71", "Ge16 -2.847 0.042 -2.828 -0.01 -0.71"]}, "primitive_cell_Å": ["0.0000 2.8289 -2.8289", "-2.8285 -2.8288 0.0000", "0.0000 2.8289 2.8289"], "supercell_matrix": [[3, 6, 3], [3, 0, 3], [3, 0, -3]], "nearest_image_Å": 17}, "run_times": ["r²SCAN relaxation in VASP, with core levels and a triplet's single point (216 atoms): 1,307 s on 16 vCPUs (Intel Xeon).", "r²SCAN relaxation of the perfect cell in VASP, with core levels (216 atoms): 403 s on 16 vCPUs (AMD EPYC).", "r²SCAN single point in VASP, and its Bader charges in critic2, 2 runs (216 atoms): 754 to 897 s each on 16 vCPUs (AMD EPYC).", "r²SCAN single points without a core hole and with each, in VASP, from a semilocal warm-up, 2 runs (216 atoms): 865 to 1,184 s each on 16 vCPUs (AMD EPYC, Intel Xeon).", "HSE06 single point without a core hole, in VASP, from a semilocal warm-up, 3 runs (216 atoms): 1,335 to 2,029 s each on 16 vCPUs (AMD EPYC, Intel Xeon).", "HSE06 single point with a core hole, in VASP, from a semilocal warm-up, 2 runs (216 atoms): 1,602 to 1,995 s each on 16 vCPUs (AMD EPYC).", "PBEsol single points without a core hole and with each, in VASP, from a semilocal warm-up, 2 runs (216 atoms): 379 to 615 s each on 16 vCPUs (AMD EPYC, Intel Xeon).", "PBEsol single point without a core hole, in VASP, from a semilocal warm-up (216 atoms): 180 s on 16 vCPUs (AMD EPYC)."]}